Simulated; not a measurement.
{"material": "amorphous Si₅₃B₂₂Ca₁₈Y₇ oxynitride with 30% N", "nominal_atomic_percent": {"B": 8.96, "Ca": 7.33, "N": 17.79, "O": 41.5, "Si": 21.58, "Y": 2.85}, "how_its_cells_were_made": "The learned potential PET-MAD-S 1.6 cooled 6 melts of about 101 atoms (starting temperature 4000 to 4400 K) at 110 to 120 K/ps, with its pressure corrected to DFT's, to 45% of their starting temperature, and then to 300 K in a few ps. VASP, in r²SCAN+rVV10 without spin, then relaxed each glass's atoms and volume at 0 K. Springs kept the hot anions from pairing. So fast a quench leaves more disorder than a real glass has, and the composition may really crystallise or unmix.", "caution": "Some of these results are doubtful; see the notes after them.", "cell": "Number 5 of 6. One cell's values scatter about the glass's.", "atoms_in_the_cell": {"B": 9, "Ca": 7, "N": 18, "O": 42, "Si": 22, "Y": 3}, "structure": {"method": "A learned potential's quench, last relaxed in r²SCAN+rVV10 by our DFT code.", "cubic_cell_side_angstrom": 10.938, "positions_angstrom": {"B": [[9.46, 5.94, 4.58], [2.15, 8.08, 2.65], [5.96, 3.42, 10.38], [9.27, 6.43, 6.83], [6.45, 8.44, 1.67], [0.6, 9.85, 9.8], [6.02, 1.02, 2.18], [3.43, 6.85, 4.09], [3.47, 3.07, 7.13]], "Ca": [[3.3, 10.8, 7.68], [9.16, 4.59, 9.74], [2.73, 3.81, 10.49], [1.68, 4.96, 6.06], [10.6, 5.15, 2.02], [4.6, 1.96, 4.78], [9.63, 9.05, 4.69]], "N": [[6.07, 7.08, 1.47], [1.29, 8.59, 10.27], [3.09, 8.25, 3.56], [9.95, 2.53, 5.41], [5.32, 9.31, 4.92], [3.08, 0.07, 4.48], [10.56, 9.67, 8.8], [9.34, 5.33, 5.8], [7.15, 3.83, 10.86], [3.65, 8.41, 8.66], [0.87, 0.1, 10.57], [0.44, 2.92, 9.85], [2.49, 3.55, 8.03], [6.23, 4.31, 2.71], [10.44, 6.52, 10.89], [9.34, 6.65, 3.51], [7.1, 8.77, 2.88], [4.28, 6.34, 7.39]], "O": [[5.41, 0.1, 9.68], [5.57, 6.63, 9.79], [3.94, 1.82, 6.95], [10.4, 9.26, 1.15], [3.93, 4.0, 6.05], [10.93, 4.04, 7.44], [6.83, 2.47, 5.6], [9.48, 0.26, 6.88], [3.5, 7.32, 0.26], [6.01, 0.5, 3.46], [4.82, 3.03, 10.05], [0.8, 1.52, 7.32], [10.29, 1.21, 1.13], [6.02, 4.24, 7.47], [6.72, 1.79, 8.22], [1.54, 6.91, 7.39], [4.35, 5.07, 0.88], [1.11, 10.61, 2.57], [5.69, 10.57, 7.19], [3.01, 6.61, 5.33], [1.49, 3.76, 1.45], [3.04, 8.95, 6.21], [7.59, 9.32, 5.59], [4.08, 6.0, 3.27], [1.27, 4.68, 3.87], [3.62, 3.46, 2.98], [0.37, 0.16, 5.01], [1.55, 2.08, 3.62], [9.73, 7.65, 6.51], [8.37, 10.88, 3.95], [5.96, 5.79, 5.29], [9.48, 1.12, 9.47], [7.81, 10.31, 8.67], [7.02, 1.9, 1.89], [9.08, 6.1, 8.13], [6.23, 8.1, 7.58], [6.13, 9.4, 0.66], [8.46, 3.45, 7.54], [1.21, 7.59, 1.94], [3.54, 9.9, 0.03], [5.02, 0.74, 1.3], [8.78, 3.7, 2.21]], "Si": [[0.2, 7.88, 0.55], [9.64, 3.77, 6.46], [1.93, 3.53, 2.96], [6.18, 9.2, 6.38], [1.59, 0.51, 3.92], [5.04, 10.47, 0.22], [0.21, 10.73, 1.22], [7.28, 3.58, 1.6], [5.04, 7.38, 8.47], [10.75, 1.49, 10.44], [4.63, 4.67, 2.47], [6.47, 0.24, 8.48], [5.1, 5.16, 6.46], [0.96, 2.93, 8.24], [6.95, 2.96, 7.13], [6.91, 9.97, 4.02], [3.0, 8.53, 10.23], [3.01, 7.44, 6.98], [10.62, 1.16, 6.14], [3.66, 9.49, 4.74], [9.36, 10.79, 8.46], [4.96, 6.56, 0.38]], "Y": [[10.78, 7.45, 8.62], [8.25, 2.05, 3.92], [6.94, 6.52, 3.48]]}}, "density": {"method": "The volume that VASP's r²SCAN+rVV10 gave after the learned potential's quench.", "known_error": "It was 4% from the measured density (root mean square) in 45 oxide glasses and dense films.", "g_per_cm3": 2.77}, "thermal_conductivity": {"method": "Calculated by the harmonic theory of Allen and Feldman, in r²SCAN+rVV10 without spin, by our plane-wave PAW DFT code. That relaxed the cell's atoms again at its volume, to 0.003 eV/Å, and found its force constants by perturbation theory, at 500 eV and Γ. They were interpolated to 4×4×4 wavevectors, with the long-ranged forces of the Born charges. A mode's diffusivity sums its couplings to the others by the heat flux, and we gave that sum's delta function a Gaussian's standard deviation of 1.5 meV, which is four spacings of the lower half of the modes. The modes have Bose–Einstein statistics, and the structure is frozen at every temperature. Anharmonicity, the long free paths of sound waves, any electrons' heat and a film's interfaces are left out.", "known_error": "It usually reads low, and it failed its check on films. For about 55 bulk oxide glasses at room temperature, it gave a median 0.8 of the measured value, and 0.65 to 1.1 for eight in ten. About a quarter of those were measured as diffusivities, which we multiplied by our own heat capacities. For 19 oxide and nitride films the median was 0.8 too, but that range was 0.5 to 1.6, and it predicted the changes between one laboratory's films no better than assuming none. In–Zn and In–Ga–Zn oxides read 0.45 to 0.75, and no oxide of Hf or Zr could be checked. Other temperatures are nearly unchecked, and the cold values can be much lower still, as Si₃N₄'s was at 100 K.", "at_300_k_w_per_m_k": 0.816, "along_x_y_and_z_at_300_k_w_per_m_k": [0.625, 0.845, 0.979], "by_temperature_w_per_m_k": {"100 K": 0.418, "150 K": 0.576, "200 K": 0.684, "250 K": 0.76, "300 K": 0.816, "400 K": 0.891, "500 K": 0.936, "600 K": 0.966}}, "dielectric_response": {"method": "Perturbation theory in r²SCAN+rVV10 by our DFT code, on a shifted 2×2×2 mesh, with the ions' part from the harmonic modes at Γ. One soft mode can dominate that part in a cell.", "known_error": "These weren't themselves checked against measurements. In 356 oxide cells both constants were a median 2% above those of a method in VASP, whose static constant erred by about 25% against measured oxides. That one was 1.6 to 1.8 times too high for five of nine films with much La or Zr, and only 0.4 to 0.6 of the four highest measured constants, those of Nb₂O₅, SrTa₂O₆, LaLuO₃ and a bismuth borate.", "electronic_dielectric_constant": 2.94, "static_dielectric_constant": 9.86, "mean_born_charges_e": {"B": 1.88, "Ca": 2.44, "N": -2.09, "O": -1.83, "Si": 3.19, "Y": 3.38}}, "notes_on_the_results": {"caution": ["In this cell, as last relaxed in r²SCAN+rVV10 by our DFT code, boron has only two neighbours within 2 Å at 3 of 9 sites. The learned potential's fast quench often leaves such atoms, which a real glass needn't have. In r²SCAN+rVV10, cells with them typically have a harmonic mode at 1,800 to 2,100 cm⁻¹, which cells without them lack."]}, "run_times": ["r²SCAN+rVV10 relaxation, perturbation theory with a field and Allen–Feldman sums in our DFT code (101 atoms): 412 s on 16 vCPUs (AMD EPYC)."]}